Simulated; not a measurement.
{"formula": "Bi4V2O11", "space_group": "P-1", "property": "point defect", "of": {"defect": "N on O's site", "site": ["O", "1a", 0, 0, 0]}, "method": {"name": "r²SCAN supercell at one k-point, searched from several starting structures in PBEsol, corrected for its size, and set against HSE06's band edges", "program": "VASP 6.6.1, with our DFT code for the band edges and the permittivity, and pydefect 0.10.1 for the correction", "known_error": "Twenty-four acceptors' levels were 0.26 eV from measured ones on average, and mostly too deep; formation energies were 0.5 eV off for Schottky and Frenkel pairs, nearly all in halides, and a like calculation of neutral oxygen vacancies was 0.8 eV off."}, "notes": ["N₂ and O₂ are taken as no richer than at 1000 K and 1 bar, and all else is at 0 K."], "caution": "Some of these results are doubtful; see the notes after them.", "values": {"host_band_gap_eV": 3.3, "stable_charges": null, "transition_levels": [{"charges": "+3/+2", "above_valence_band_eV": 0.24, "below_conduction_band_eV": 3.06}, {"charges": "+2/+1", "above_valence_band_eV": null, "below_conduction_band_eV": null}, {"charges": "+1/-1", "above_valence_band_eV": null, "below_conduction_band_eV": null}], "formation_energy_with_fermi_level_at_valence_band_top_eV": {"+3": 0.48, "+2": 0.72, "+1": null, "0": 4.06, "-1": 4.72}, "formation_energy_with_fermi_level_in_mid_gap_eV": null, "growth_for_these_energies": {"favours_the_defect": "most", "chemical_potentials_from_elements_at_0_K_eV": {"N": -1.03, "O": -1.7}, "in_equilibrium_with": ["N₂ gas at 1000 K and 1 bar", "solid BiVO₄ from the Materials Project", "solid Bi₂₄V₂O₄₁ from the Materials Project", "solid Bi₆V₃O₁₆ from the Materials Project"]}, "unpaired_electrons": {"+3": 0, "+2": 1, "+1": 0, "-1": 0}}, "structure": {"cell": {"a": 5.675, "b": 5.665, "c": 8.167, "alpha": 72.41, "beta": 86.84, "gamma": 85.68}, "sites": [["Bi", "2i", 0.2508, 0.4685, 0.6642], ["Bi", "2i", 0.2617, 0.085, 0.346], ["V", "2i", 0.2283, 0.7528, 0.0264], ["O", "1a", 0, 0, 0], ["O", "2i", 0.0168, 0.7629, 0.4939], ["O", "2i", 0.1142, 0.4876, 0.1516], ["O", "2i", 0.3386, 0.7291, 0.8324], ["O", "2i", 0.4376, 0.8053, 0.1438], ["O", "2i", 0.4877, 0.2574, 0.4879]], "relaxed_in": "r²SCAN", "starting_structure": "a calculated one from the Alexandria database"}, "ground_state": {"method": "r²SCAN", "program": "our DFT code", "energy_above_hull_meV_per_atom": 11, "magnetic_order": "none"}, "notes_on_the_results": {"notes": ["Charges from +3 to −1 were calculated, in a supercell of 68 atoms whose images lie 10.1 Å apart. There, at one mean-value k-point, away from Γ, VASP relaxed 17 defect structures with PBEsol, and then, with r²SCAN, the best at each charge that the defect held. A relaxation stops, often at its first step in the second functional, once it is predicted to gain under 4 meV more in the first or 8 meV in the second, and that gain is counted. One that runs out of steps may have up to 50 meV left. The size correction (after Kumagai and Oba) uses a static permittivity of 26 to 53 by axis. Of three sites it is on the one that is lowest at a charge of −1, by 0.38 and 0.46 eV in PBEsol. Its other charges were started only there, and on another site its levels may differ. Of the six sites that O has, only three were calculated.", "Aligned by the mean electrostatic potential, HSE06's valence-band top lies 0.46 eV below r²SCAN's, and its conduction-band bottom 0.39 eV above r²SCAN's, whose gap is 2.45 eV with the supercell's settings. These values leave out spin–orbit coupling, which narrows the ground state's gap by 0.08 eV. Unless it is said below, a deep level stays put while those edges move, so its depth changes by that edge's shift.", "At a charge of −1, it has 2 V at 1.79 Å, where O had 2 V at 1.81 Å. At a charge of +2, with one unpaired electron and 76% of the atoms' spin on one N and one O, it has 1 O at 1.33 Å and 2 V at 1.96 Å, where O had 2 V at 1.81 Å, and lies 0.3 Å off the site, and one O atom has moved 2.0 Å towards the defect's site. At a charge of +3, it has 1 O at 1.28 Å and 1 V at 1.99 Å, where O had 2 V at 1.81 Å (of which 1 V is now 2.01 Å away), and lies 0.3 Å off the site, and one O atom has moved 2.2 Å towards the defect's site.", "At a charge of +1 it or the atoms near it can rearrange, but the best such structure that was found misses being stable by 0.13 eV where it comes nearest: it has 1 O at 1.41 Å and 2 V at 1.84 to 1.93 Å, where O had 2 V at 1.81 Å, and lies 0.4 Å off the site, and one O atom has moved 1.9 Å towards the defect's site.", "A known phase that wasn't calculated might rule that growth out.", "That near the valence-band top, and at so high a charge, (+3/+2) may not lie in the gap at all, given the error of the correction for the cell's size.", "The closed shell at a charge of +1 came out unstable beside a stable open one, from whose structure it wasn't started. So a lower form or spin of it may have been missed, and its energy and levels aren't settled. That charge may be the lowest in mid-gap, so the energy there isn't settled.", "These numbers aren't settled, and are only for information. The charges that came out stable are +3, +2 and −1. With the Fermi level at the valence-band top, the formation energy came out at 2.18 eV at a charge of +1. Counted from the valence-band top, the runs put the level (+2/−1) at 1.33 eV. In mid-gap the formation energy came out at 3.07 eV.", "The level (+3/+2) lies inside r²SCAN's own valence band, and would leave the gap if it moved with that edge to HSE06's. By this method, the last hole at a charge of +3 is bound hardly more deeply, if at all, than one that traps itself in the perfect crystal, which gains 0.36 eV with its self-interaction avoided. So it may belong or pass to the host, and that charge may not be stable. Only the nearest neighbours are listed, so longer bonds may be left out. In such a compound of Bi and V, HSE06's gap may be too wide as well as too narrow, and the levels' depths err with it. The edges' error also passes into the formation energies of charged states, and of those with a shallow or localised carrier.", "The remaining notes are on the crystal's structure and ground state.", "Such an estimate is often off by about 10 meV per atom. The estimate rests on a structure that a learned potential relaxed, and DFT didn't.", "Another structure of this formula, one from the Materials Project in space group P2_1/c, lies 5 meV per atom below the crystal.", "Without spin–orbit coupling, a wide gap in r²SCAN of an oxide of Bi is typically within about 10% of the measured edge of absorption."]}, "run_times": {"this_property": ["Our DFT code, r²SCAN single point (17 atoms, 48 k-points): 12 s on 4 vCPUs (AMD EPYC).", "Our DFT code, HSE06 single point with band energies (17 atoms, 48 k-points, bands at 2 k-points): 2.3 min on 16 vCPUs (AMD EPYC).", "Our DFT code, r²SCAN single point with band energies (17 atoms, 80 k-points, bands at 4 k-points): 10 s on 16 vCPUs (AMD EPYC).", "Our DFT code, r²SCAN DFPT Γ-point phonons, permittivity and Born charges with their ground state (17 atoms, 72 k-points, further k-points of its own for the field's response): 67 s on 16 vCPUs (AMD EPYC).", "Our DFT code, r²SCAN DFPT Γ-point phonons with their ground state (17 atoms, 280 k-points): 4.5 min on 16 vCPUs (AMD EPYC).", "pydefect, finite-size charge corrections, 25 runs: 2 to 5 s each on 4 vCPUs (AMD EPYC), summing to 65 s.", "Its runs, timed or not, include those on the perfect crystal, and any on an element, but not those behind its hull of competing phases."]}}